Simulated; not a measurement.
{"defect": "a vacancy of O", "passivant": "2 H", "place": "5.8 Å into the amorphous SiO₂ from interface 1, the Ga face, (0001), of GaN under SiO₂", "stack": "SiO₂ on the polar faces of GaN", "series": ["the passivants of one O vacancy (at O218, a vacancy of O) in a stack of SiO₂ on the polar faces of GaN, by the passivant", "2 H at the O vacancy of amorphous SiO₂ in a stack of SiO₂ on the polar faces of GaN, by its depth at interface 1, the Ga face, (0001), of GaN under SiO₂"], "model": "The clean cell has 266 atoms and is 11.5 × 11.5 Å in the plane. It repeats 12 Å of GaN and 13 Å of amorphous SiO₂, with no vacuum. In the plane the GaN has r²SCAN's lattice constant (a = 3.184 Å). The film is one small, fully bonded network of about 2.3 g/cm³, which stands in for the glass. Interface 1 has 12 Ga–O bonds to the film. Interface 2 has seven N–Si and four N–Ga bonds to the film, with four Ga atoms in the film beside it. Both faces' bonding was chosen by counting electrons, to fill every bond and to offset the crystal's polarisation. The cell has one threefold Ga atom and three threefold O atoms. The cell is one of 48 networks that were annealed by switching bonds under a model of springs, with six H atoms on chosen sorts of site. The learned potential PET-MAD relaxed the lowest, and r²SCAN chose among eight for a low energy, a clean gap, a small field in the channel and a usual density. The cell was aged until 47 anneals and pushes with PET-MAD proposed nothing that r²SCAN put 0.01 eV lower. r²SCAN then relaxed its atoms and its period. A real interface has many local structures, and this is only one.", "method": "Plane-wave PAW DFT in our DFT code, with waves that fade out about a cutoff of 510 eV and end at 561, the one k-point (¼, ¼, ¼) and 0.01 eV of Gaussian smearing. The meta-GGA r²SCAN and the screened hybrid HSE06 each relaxed all the atoms, at a fixed lattice. The learned potential PET-MAD, which knows no charge, relaxed 48 starts of the bare defect and 52 with the passivant, and proposed their forms. Rough neutral single points, and then the relaxed states' orbitals, suggested which charges could be stable with the Fermi level between about -1.1 and 4.8 eV on HSE06's scale below. No charge past ±4 was tried, nor past ±2 in a cell that differs from the clean one only by an O atom or an added H. r²SCAN relaxed the likeliest forms, and any that were built by rule, with the charge +2, +1 or 0 when bare and +4, +2, +1 or 0 with the passivant. In each charge that the bare defect or the passivated one held, it also relaxed any new form among the lowest two that another learned potential found from those forms and 32 or more distortions. For the bare and the passivated defect that search had two rounds, whose starts and forms are counted together, repeats included. The second had more and other distortions, and handed up to twice as many forms to r²SCAN. The search also started again from lower forms that other searches of this cell had reached. In the end, in the model of the images, one Gaussian and its dipole were replaced, unless that gave a lower energy, by three Gaussian charges of either sign, at the defect's centre and 4 Å above and below it, which add up to its own and are fitted to the far atoms' potential. The forms were then ranked again. HSE06 relaxed the lowest of them, and further starts. Each charge's lowest state was then solved again with a free spin and a search for lower electronic states. A charge counts only if it stays at the defect, and its periodic images are removed by this study's own solution of Komsa and Pasquarello's model for layered dielectrics. The single points are only of the charges that HSE06 holds. So small a cell can't show a shallow level. A layer's band edges are calculated apart, in the same functional on a k-mesh, and lined up by the potential at its inner atoms. They are the bulk material's, and lack a thin layer's confinement, though a monolayer's are those of the lone sheet. A crystal's have r²SCAN's shift from spin–orbit coupling, which nothing else has, and a glass's lie in the tails of its bands. No energy has vibrations or temperature.", "known_errors": "Against 10 measured activation energies of H₂'s reaction with dangling bonds and of the H's loss, with zero-point terms, HSE06 was 0.35 eV off on average (16% of their size). That missed our marks, but beat predicting no change between like cases. The others' mean misses were: HISS 0.36 eV (17%), r²SCAN 0.39 eV (18%). At the Si and Ge of a channel, its barriers counted from H₂ in the gas were on average 0.33 eV too low (21%), and its energies to free an H atom 0.48 eV too high (18%). Some of the measured barriers count from H₂ dissolved in the oxide, which could move that first error by 0.1 eV (6%) either way. Those are all in Si, SiGe, SiC or SiO₂, and no other material's, passivant's or step's energy was checked. r²SCAN's anharmonic X–H stretches were on average 2.6% from 12 measured ones, some of them on free surfaces. That failed our check, as it did no better between like cases than predicting no change. Against 10 measured levels of dangling bonds at Si and SiC under SiO₂, HSE06 was 0.58 eV off on average (28% of the gap). That failed our check, as it did no better between like cases than predicting no change. On Si its +1/0 levels were on average 0.31 eV too low (28%), and its 0/−1 levels 0.13 eV too high (12%). On the hollow site, which was tried afterwards, its +1/0 level was 0.43 eV too low (13%), and its 0/−1 level 0.92 eV too high (28%). Against 46 measured levels of main-group defects in bulk crystals, placed in the middle of such stacks' channels, HSE06 gave a value for 43, and was 0.13 eV off on average (7% of the gap). That missed our marks, but beat predicting no change between like cases. Against 24 measured levels of transition metals placed likewise, HSE06 was 0.18 eV off on average (13% of the gap). That passed our check. Against 9 measured levels in insulators, which are less surely assigned, HSE06 gave a value for 7, and was 0.54 eV off on average (8% of the insulator's calculated gap), mostly too low. That missed our marks, but beat predicting no change between like cases. Against 36 measured valence offsets at insulators, HSE06 was 0.73 eV off on average (36% of their size), mostly too low. That missed our marks, but beat predicting no change between like cases. HSE06's isotropic hyperfine couplings were a median of 22% from 9 measured ones. That missed our marks, but beat predicting no change between like cases. This stack's HSE06 barrier for holes from GaN into amorphous SiO₂, at its (0001) face, is 1.16 eV (53%) under the median of 4 laboratories' measurements, which span 1.4 eV. This stack's HSE06 barrier for holes from GaN into amorphous SiO₂, at its (000-1) face, is 1.60 eV (60%) under the median of 2 laboratories' measurements, which span 1.1 eV. This stack's HSE06 barrier for electrons from GaN into amorphous SiO₂, at its (0001) face, is 0.31 eV (11%) over one laboratory's measurement. This stack's HSE06 barrier for electrons from GaN into amorphous SiO₂, at its (000-1) face, is 1.10 eV (52%) over one laboratory's measurement. A 4×4 k-mesh moved r²SCAN's formation energies of seven defects by up to 0.03 eV (about 1%) in a stack on Si that is 12 Å wide, and a Si vacancy's by 0.18 eV (about 5%) in one of 11 Å. The search for forms had one round unless the method says two, and it can miss a lower one, above all in a glass. After one round, a harder search put some charge over 0.1 eV lower in r²SCAN in 18 of 70 random defects, by 0.55 eV on average (19% of those formation energies) and up to 1.3. After two, a third round did so in 8 of 50 others, by 0.47 eV on average (23% of those formation energies) and up to 1.0. A state with fewer than two unpaired electrons had our DFT code's light search for lower electronic states, and its standard one lowered none of 180 such states. In 139 defects, VASP's r²SCAN levels on the same structures differed by 0.02 eV on average (0.8% of the first layer's HSE06 gap). In 73 cases drawn at random, a wider search from another seed found a passivated form over 0.1 eV lower in r²SCAN for 21, by up to 3.44 eV (74% of its binding energy). In 69 cases, VASP's r²SCAN binding energy on the same structures differed by 0.03 eV on average (0.5%).", "notes": ["In HSE06's charge +4 the passivant has left the vacancy's neighbours, and bonds only to O224 and O216. The vacancy has itself moved or spread, so that charge's energies and levels include a rearrangement, which the bare defect's may lack. ", "The lone interstitial: In HSE06's charge +1 it brings the new bond O158–H267.", "Where a charge has rebonded, that goes into its binding and reaction energies too.", "Bare: In HSE06's charge +1 the stack has rebonded well beyond the defect, and an atom over 5 Å away has moved by over 1 Å. Its energy and levels include that rearrangement.", "Bare: The defect may have further levels in its own layer's wider gap, since a charge whose orbital lies in the bands of GaN can't be kept on it here.", "With the passivant: In HSE06's charge +4 every held start rebonded, so that the defect left the site at which it was made, or spread into the glass. A level to a charge that stayed includes that rearrangement, which needn't be undone when the carrier returns.", "With the passivant: In HSE06 these atoms have left their sites in the clean stack, by up to 3.1 Å: in charge +2, Si203 and O224; in charge 0, Si203. The energies and levels of such a charge include that rearrangement.", "With the passivant: The defect may have further levels in its own layer's wider gap, since a charge whose orbital lies in the bands of GaN can't be kept on it here.", "With the passivant: In charge +4 it lies 5.4 Å into the amorphous SiO₂ from interface 2, the N face, (000-1), of GaN under SiO₂.", "Bare: In a separate study of the same states, a cell of twice the area moved HSE06's level +2/+1 by +1.16 eV (36% of the gap), +2/0 by +0.41 eV (13% of the gap) and +1/0 by -0.35 eV (11% of the gap). So the levels aren't converged to better than that."], "conventions": "Edges, levels and orbitals count from each functional's own valence edge of GaN, where that layer comes nearest to the bare defect, though a lone interstitial inside that layer counts from the edge at its own place. A built-in field makes that edge vary with depth, which moves any energy that changes the charge. A binding energy is what it takes to remove the passivant, and a reaction energy is negative where passivation gives energy off. An energy at an edge or at mid-gap has the Fermi level there in GaN, and each defect in its lowest held charge. Atoms keep their numbers in the clean stack, added ones follow those, and z runs across the layers. Each near atom is at its periodic image nearest the defect, so a bond may cross the cell's edge. An IAO charge is an atom's charge in our DFT code's intrinsic atomic orbitals.", "band_edges_eV": {"HSE06": {"GaN": {"valence": 0.0, "conduction": 3.21}, "amorphous SiO₂": {"valence": -1.07, "conduction": 6.41}}, "HISS": {"GaN": {"valence": 0.0, "conduction": 4.06}, "amorphous SiO₂": {"valence": -1.32, "conduction": 7.22}}, "TASK": {"GaN": {"valence": 0.0, "conduction": 3.11}, "amorphous SiO₂": {"valence": -0.94, "conduction": 7.56}}, "r²SCAN": {"GaN": {"valence": 0.0, "conduction": 2.36}, "amorphous SiO₂": {"valence": -0.77, "conduction": 5.59}}, "G₀W₀ from HSE06, in the bulk crystal, on HSE06's scale, with no like correction to the defect's levels": {"known_error": "G₀W₀'s edges aren't shown to be better than the hybrids'. It has no vertex terms or vibrations, its gap of Si is 1.41 eV, or 26% over the 1.12 measured at room temperature, and a start from r²SCAN made seven crystals' gaps 6 to 15% narrower.", "GaN": {"valence": -0.8, "conduction": 3.11}}}, "binding_energy_eV": {"against 2 free H atoms": {"with both in charge +2": {"HSE06": 5.15, "HISS": 5.28, "r²SCAN": 5.19}, "with both in charge 0": {"HSE06": 6.36, "HISS": 6.67, "r²SCAN": 6.49}, "at the valence edge": {"HSE06": 7.06, "HISS": 7.99, "r²SCAN": 5.98}, "at the conduction edge": {"HSE06": 6.36, "HISS": 6.67, "r²SCAN": 6.49}}, "against 2 separate atoms of interstitial H, as found at one place 3.9 Å into the amorphous SiO₂": {"at the valence edge, where HSE06 gives that the charge +1": {"HSE06": -3.26, "r²SCAN": -3.26}, "at the conduction edge, where HSE06 gives that the charge +1": {"HSE06": 2.45, "r²SCAN": 1.98}}}, "effect on the gap of GaN": {"bare, it has a deep level in the gap; with the passivant, it has a deep level in the gap, with a charge that has rebonded, but in charge +4 the passivant has left the vacancy": ["HSE06", "HISS", "TASK", "r²SCAN"]}, "lowest_held_charges_as_the_Fermi_level_rises_through_that_gap": {"bare": {"HSE06": ["+2", "0"], "HISS": ["+2", "0"], "TASK": ["+2", "0"], "r²SCAN": ["+2", "0"]}, "passivated": {"HSE06": ["+4", "+2", "0"], "HISS": ["+4", "+2", "0"], "TASK": ["+4", "+2", "0"], "r²SCAN": ["+4", "+2", "0"]}}, "charge_transition_levels_eV": {"passivated": {"+4/+2": {"HSE06": 0.96, "HISS": 1.36, "TASK": 0.54, "r²SCAN": 0.4}, "+2/0": {"HSE06": 1.41, "HISS": 1.74, "TASK": 0.71, "r²SCAN": 0.8}}}, "agreement_of_the_functionals": {"spread_of_the_binding_energy_at_mid-gap": "0.41 eV, or 7% of HSE06's binding energy", "all_give_the_reaction_with_the_elements_one_sign": true}, "bare_at_mid-gap_in_HSE06": [{"charge": "+2", "net_spin_moment_mu_B": 0, "atoms": [{"atom": "Si199", "bonds_angstrom": {"O258": 1.595, "O210": 1.604, "O237": 1.642, "O162": 1.731}, "bond_angles_degrees": [103.2, 108.7, 108.9, 110.4, 112.2, 113.4], "iao_charge": 1.85, "iao_charge_in_the_clean_stack": 1.85}, {"atom": "Si203", "bonds_angstrom": {"O223": 1.584, "O224": 1.602, "O235": 1.626, "O221": 1.83}, "bond_angles_degrees": [84.3, 100.1, 106.5, 111.1, 126.8, 127.9], "iao_charge": 1.85, "iao_charge_in_the_clean_stack": 1.84}, {"atom": "Ga136", "bonds_angstrom": {"N129": 1.876, "N122": 1.891, "N121": 1.9}, "bond_angles_degrees": [113.7, 116.8, 119.9], "iao_charge": 0.98, "iao_charge_in_the_clean_stack": 0.96}, {"atom": "O153", "bonds_angstrom": {"Si185": 1.624, "Ga150": 1.834}, "bond_angles_degrees": [115.6], "iao_charge": -0.86, "iao_charge_in_the_clean_stack": -0.81}, {"atom": "Ga149", "bonds_angstrom": {"N123": 1.868, "N135": 1.885, "N133": 1.889}, "bond_angles_degrees": [114.0, 118.2, 119.7], "iao_charge": 0.98, "iao_charge_in_the_clean_stack": 0.98}, {"atom": "O152", "bonds_angstrom": {"Si201": 1.591, "Ga148": 1.796}, "bond_angles_degrees": [123.9], "iao_charge": -0.87, "iao_charge_in_the_clean_stack": -0.81}], "distances_across_the_defect_angstrom": {"Si199–Si203": 5.9}, "new_bonds_angstrom": {"O162–Si199": 1.73, "Si203–O221": 1.83}, "broken_bonds_angstrom": {"Ga136–O153": 2.95, "Ga149–O152": 3.49}, "largest_move_of_a_host_atom_angstrom": {"within 5 Å": 2.36, "beyond": 1.32}, "included_correction_for_periodic_images_eV": 1.05}], "passivated_in_HSE06": [{"charge": "+4", "net_spin_moment_mu_B": 0, "atoms": [{"atom": "H267", "bonds_angstrom": {"O224": 0.97}, "iao_charge": 0.46}, {"atom": "H268", "bonds_angstrom": {"O216": 0.991}, "iao_charge": 0.43}, {"atom": "Si199", "bonds_angstrom": {"O258": 1.593, "O210": 1.614, "O237": 1.642, "O162": 1.729}, "bond_angles_degrees": [103.3, 108.4, 110.2, 110.4, 111.8, 112.6], "iao_charge": 1.86, "iao_charge_in_the_clean_stack": 1.85}, {"atom": "Si203", "bonds_angstrom": {"O223": 1.572, "O235": 1.597, "O221": 1.606, "O224": 1.787}, "bond_angles_degrees": [95.2, 104.5, 106.3, 110.6, 113.8, 125.5], "iao_charge": 1.87, "iao_charge_in_the_clean_stack": 1.84}, {"atom": "Ga136", "bonds_angstrom": {"N122": 1.877, "N129": 1.879, "N121": 1.895}, "bond_angles_degrees": [115.1, 118.6, 119.4], "iao_charge": 0.97, "iao_charge_in_the_clean_stack": 0.96}, {"atom": "O153", "bonds_angstrom": {"Si185": 1.596, "Ga150": 1.853}, "bond_angles_degrees": [116.5], "iao_charge": -0.87, "iao_charge_in_the_clean_stack": -0.81}, {"atom": "Ga149", "bonds_angstrom": {"N123": 1.862, "N135": 1.888, "N133": 1.89}, "bond_angles_degrees": [114.0, 118.0, 119.9], "iao_charge": 0.99, "iao_charge_in_the_clean_stack": 0.98}, {"atom": "O152", "bonds_angstrom": {"Si201": 1.591, "Ga148": 1.798}, "bond_angles_degrees": [124.3], "iao_charge": -0.87, "iao_charge_in_the_clean_stack": -0.81}], "distances_across_the_defect_angstrom": {"Si199–Si203": 5.68}, "new_bonds_angstrom": {"O162–Si199": 1.73, "Si203–O221": 1.61, "Si207–O243": 1.71, "O216–H268": 0.99, "O224–H267": 0.97}, "broken_bonds_angstrom": {"Ga136–O153": 3.16, "Ga149–O152": 3.39, "Si207–O221": 3.39}, "largest_move_of_a_host_atom_angstrom": {"within 5 Å": 2.32, "beyond": 1.13}, "included_correction_for_periodic_images_eV": 3.39}, {"charge": "+2", "net_spin_moment_mu_B": 0, "atoms": [{"atom": "H267", "bonds_angstrom": {"Si199": 1.46}, "iao_charge": -0.17}, {"atom": "H268", "bonds_angstrom": {"O224": 0.97}, "iao_charge": 0.39}, {"atom": "Si199", "bonds_angstrom": {"H267": 1.46, "O258": 1.613, "O210": 1.616, "O237": 1.634}, "bond_angles_degrees": [104.8, 108.3, 110.3, 110.4, 110.6, 112.5], "iao_charge": 1.59, "iao_charge_in_the_clean_stack": 1.85}, {"atom": "Si203", "bonds_angstrom": {"O224": 1.59, "O235": 1.596, "O223": 1.635, "O154": 1.831}, "bond_angles_degrees": [85.6, 102.6, 108.8, 111.5, 115.6, 128.2], "iao_charge": 1.82, "iao_charge_in_the_clean_stack": 1.84}, {"atom": "Ga136", "bonds_angstrom": {"N129": 1.874, "N122": 1.893, "N121": 1.907}, "bond_angles_degrees": [114.5, 118.0, 118.7], "iao_charge": 0.97, "iao_charge_in_the_clean_stack": 0.96}, {"atom": "O153", "bonds_angstrom": {"Si185": 1.64, "Ga150": 1.875}, "bond_angles_degrees": [114.9], "iao_charge": -0.88, "iao_charge_in_the_clean_stack": -0.81}, {"atom": "Si193", "bonds_angstrom": {"O212": 1.572, "O252": 1.595, "O222": 1.602, "O167": 1.757}, "bond_angles_degrees": [102.2, 106.2, 109.8, 111.3, 111.3, 115.4], "iao_charge": 1.84, "iao_charge_in_the_clean_stack": 1.83}, {"atom": "O224", "bonds_angstrom": {"H268": 0.97, "Si203": 1.59}, "bond_angles_degrees": [114.6], "iao_charge": -0.84, "iao_charge_in_the_clean_stack": -0.93}], "distances_across_the_defect_angstrom": {"Si199–Si203": 5.18}, "new_bonds_angstrom": {"O154–Si203": 1.83, "O167–Si193": 1.76, "Si179–O246": 1.95, "Si199–H267": 1.46, "O224–H268": 0.97}, "broken_bonds_angstrom": {"Ga136–O153": 2.95, "Si193–O224": 5.85}, "largest_move_of_a_host_atom_angstrom": {"within 5 Å": 3.1, "beyond": 1.04}, "included_correction_for_periodic_images_eV": 0.78}, {"charge": "0", "net_spin_moment_mu_B": 0, "atoms": [{"atom": "H267", "bonds_angstrom": {"Si199": 1.464}, "iao_charge": -0.18}, {"atom": "H268", "bonds_angstrom": {"Si203": 1.463}, "iao_charge": -0.18}, {"atom": "Si199", "bonds_angstrom": {"H267": 1.464, "O210": 1.615, "O258": 1.617, "O237": 1.632}, "bond_angles_degrees": [106.1, 108.4, 109.0, 109.5, 110.8, 113.1], "iao_charge": 1.58, "iao_charge_in_the_clean_stack": 1.85}, {"atom": "Si203", "bonds_angstrom": {"H268": 1.463, "O223": 1.618, "O224": 1.623, "O235": 1.628}, "bond_angles_degrees": [107.3, 107.9, 109.4, 109.6, 109.7, 112.9], "iao_charge": 1.58, "iao_charge_in_the_clean_stack": 1.84}], "distances_across_the_defect_angstrom": {"Si199–Si203": 4.67}, "new_bonds_angstrom": {"Si199–H267": 1.46, "Si203–H268": 1.46}, "largest_move_of_a_host_atom_angstrom": {"within 5 Å": 1.33, "beyond": 0.43}, "included_correction_for_periodic_images_eV": 0.0, "near_atoms_angstrom": {"O223": [0.92, 0.41, -1.35], "Si203": [-0.05, 1.54, -0.73], "H267": [-0.13, -1.75, 0.76], "O224": [0.29, 1.76, 0.84], "O235": [-1.59, 1.06, -0.98], "O221": [-2.4, 0.1, 1.25], "Si207": [-2.92, 0.55, -0.22], "Si199": [0.4, -2.18, 2.06], "H268": [0.18, 2.81, -1.42], "O210": [1.58, -1.17, 2.51], "Si178": [1.81, 0.3, -2.7], "O237": [-0.82, -2.26, 3.14], "O239": [-2.91, -2.73, 0.23], "O154": [0.93, 0.6, -4.0], "O263": [3.0, 1.41, -2.67], "O258": [1.01, -3.67, 1.97], "O228": [-1.96, 3.96, -2.2], "O153": [-1.54, 2.63, -4.49], "Si189": [-1.62, 5.47, -1.72], "O226": [-0.04, 5.74, -1.98], "O266": [2.5, 5.19, -2.25]}}], "hydrogen's_vibrations_in_r²SCAN": {"charge": "0", "stretches_with_only_that_bond's_atoms_moving_per_cm": [{"bond": "Si203–H268", "length_angstrom": 1.465, "with_H": {"harmonic": 2318, "anharmonic_fundamental": 2254}, "with_D": {"harmonic": 1668, "anharmonic_fundamental": 1634}}], "harmonic_modes_of_its_H_with_all_other_atoms_held_per_cm": [826, 843, 845, 858, 2278, 2282], "their_zero_point_energy_eV": {"H": 0.492, "D": 0.348}}, "higher_forms_with_the_passivant": {"charge +4": {"r²SCAN": [{"eV_higher": 0.33, "net_spin_moment_mu_B": 0, "new_bonds_angstrom": {"O162–Si199": 1.73, "Si203–O221": 1.69, "Si207–O243": 1.71, "O212–H267": 1.01, "O240–H268": 1.02}, "broken_bonds_angstrom": {"Ga136–O153": 3.13, "Ga149–O152": 3.45, "Si207–O221": 3.37}}, {"eV_higher": 0.44, "net_spin_moment_mu_B": 0, "new_bonds_angstrom": {"O162–Si199": 1.72, "Si203–O221": 1.58, "Si207–O243": 1.7, "O223–H267": 0.98, "O224–H268": 0.99}, "broken_bonds_angstrom": {"Ga136–O153": 3.31, "Ga140–O151": 3.17, "Ga149–O152": 3.4, "Si207–O221": 3.34}}, {"eV_higher": 0.88, "net_spin_moment_mu_B": 0, "new_bonds_angstrom": {"O162–Si199": 1.74, "Si203–O221": 1.65, "Si207–O243": 1.68, "O235–H268": 0.99, "O240–H267": 0.99}, "broken_bonds_angstrom": {"Ga136–O153": 3.2, "Ga149–O152": 3.49, "Si207–O221": 3.12}}]}, "charge +2": {"HSE06": [{"eV_higher": 0.41, "net_spin_moment_mu_B": 0, "new_bonds_angstrom": {"O158–Si183": 1.72, "Si203–H268": 1.46, "O210–H267": 0.99}, "broken_bonds_angstrom": {"Si183–O210": 3.75}}], "r²SCAN": [{"eV_higher": 0.36, "net_spin_moment_mu_B": 0, "new_bonds_angstrom": {"O158–Si183": 1.72, "Si203–H268": 1.46, "O210–H267": 0.99}, "broken_bonds_angstrom": {"Si183–O210": 3.66}}, {"eV_higher": 1.55, "net_spin_moment_mu_B": 0, "new_bonds_angstrom": {"Si199–Si203": 2.52, "O235–H267": 0.98, "O258–H268": 0.97}, "broken_bonds_angstrom": {"Ga136–O153": 2.97}}, {"eV_higher": 1.69, "net_spin_moment_mu_B": 0, "new_bonds_angstrom": {"Si199–Si203": 2.57, "O223–H267": 1.02, "O235–H268": 0.98}, "broken_bonds_angstrom": {"Ga136–O153": 2.93}}, {"eV_higher": 2.13, "net_spin_moment_mu_B": 0, "new_bonds_angstrom": {"Si199–Si203": 2.62, "O210–H268": 0.99, "O258–H267": 0.98}, "broken_bonds_angstrom": {"Ga136–O153": 2.8}}, {"eV_higher": 2.24, "net_spin_moment_mu_B": 0, "new_bonds_angstrom": {"O210–H267": 1.0, "O237–H268": 0.98}, "broken_bonds_angstrom": {"Ga136–O153": 2.76}}]}, "charge 0": {"r²SCAN": [{"eV_higher": 0.31, "net_spin_moment_mu_B": 0, "new_bonds_angstrom": {"Si199–H267": 1.46, "Si203–H268": 1.47}}]}}, "charges_tried_and_not_held_with_the_passivant": {"HSE06": {"+1": "the charge or a change of bonds went elsewhere in the stack"}, "r²SCAN": {"+1": "an electron lay in the stack's own empty states, wholly or in part"}}, "binding_energy_in_a_second_code_eV": {"about": "r²SCAN single points on the same structures, against 2 free H atoms, with both cells in charge 0 and no correction for their images.", "VASP 6.6.1": 6.47, "our DFT code": 6.49}, "run_times": ["r²SCAN relaxation in our DFT code, 51 runs (265 to 267 atoms): 59 to 812 s each on 16 vCPUs (AMD EPYC, Intel Xeon).", "search of the defect's forms with the learned potential PET-MAD, 7 runs (265 to 267 atoms): 274 to 680 s each on 16 vCPUs (AMD EPYC, Intel Xeon).", "r²SCAN single point with a search for lower states in our DFT code, 9 runs (265 to 267 atoms): 171 to 419 s each on 16 vCPUs (AMD EPYC, Intel Xeon).", "r²SCAN rough single points on the proposed forms in our DFT code, 13 runs (265 to 267 atoms): 58 to 224 s each on 16 vCPUs (AMD EPYC, AMD EPYC 9755, Intel Xeon, Intel Xeon 6975P-C).", "relaxations with a learned potential, and not DFT, 20 runs (265 to 267 atoms): 8 to 24 s each on one shared H100.", "HSE06 relaxation in our DFT code, 5 runs (265 to 267 atoms): 347 to 536 s each on 16 vCPUs (AMD EPYC, Intel Xeon).", "HSE06 single point with a search for lower states in our DFT code, 7 runs (265 to 267 atoms): 35 to 41 s each on one H200.", "HSE06 relaxation in our DFT code, 3 runs (265 to 267 atoms): 503 to 951 s each on 32 vCPUs (AMD EPYC, Intel Xeon).", "r²SCAN relaxation in our DFT code, 40 runs (266 to 267 atoms): 11 to 63 s each on one H100.", "r²SCAN single point with a search for lower states in our DFT code, 5 runs (267 atoms): 13 to 25 s each on one H100.", "HSE06 relaxation in our DFT code, 5 runs (267 atoms): 18 to 68 s each on one H100.", "HSE06 single point with a search for lower states in our DFT code, 4 runs (267 atoms): 40 to 42 s each on one H100.", "HISS single point with a search for lower states in our DFT code, 4 runs (265 to 266 atoms): 51 to 93 s each on one H200.", "TASK single point with a search for lower states in our DFT code, 4 runs (265 to 266 atoms): 142 to 524 s each on 16 vCPUs (AMD EPYC, Intel Xeon).", "HISS single point with a search for lower states in our DFT code, 3 runs (267 atoms): 56 to 68 s each on one H100.", "TASK single point with a search for lower states in our DFT code, 3 runs (267 atoms): 15 to 17 s each on one H100.", "r²SCAN displacements of hydrogen in our DFT code (267 atoms): 1,616 s on 16 vCPUs (AMD EPYC 9755)."]}